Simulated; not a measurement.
{"formula": "CsHS2O7", "space_group": "P-1", "property": "spin–orbit splittings at the band edges", "method": {"name": "r²SCAN with spin–orbit coupling", "program": "dft", "known_error": "In our tests on 11 semiconductors with no atom heavier than tellurium, r²SCAN's split-off energies were typically 5% under the measured ones (in Carrier and Wei, arXiv:cond-mat/0403409), while its gaps are usually too narrow, and its spin splittings have had only one test against measurement (Sakano et al., arXiv:1205.3005)."}, "notes": ["The bands, and so the gap, were made self-consistent with spin–orbit coupling, with no atom moved.", "The crystal has an inversion, which with time reversal keeps every level twofold, so no band's spins are split.", "The remaining notes are on the crystal's structure and ground state.", "The gap in r²SCAN is typically 20 to 30% too narrow, by our tests."], "values": {"r²SCAN_gap_without_the_coupling_eV": 6.31, "r²SCAN_gap_with_the_coupling_eV": 6.31, "valence_top_at": "Γ", "conduction_bottom_at": "Γ", "valence_spin_splitting_meV": 0, "valence_spin_splitting_coefficient_α_eV_Å": 0, "conduction_spin_splitting_meV": 0, "conduction_spin_splitting_coefficient_α_eV_Å": 0}, "structure": {"cell": {"a": 5.422, "b": 7.992, "c": 8.808, "alpha": 93.66, "beta": 103.41, "gamma": 106.1}, "sites": [["Cs", "2i", 0.202, 0.3117, 0.1364], ["H", "2i", 0.1856, 0.8902, 0.3453], ["S", "2i", 0.1506, 0.3056, 0.6175], ["S", "2i", 0.482, 0.1383, 0.8208], ["O", "2i", 0.1001, 0.8534, 0.4339], ["O", "2i", 0.157, 0.4047, 0.7606], ["O", "2i", 0.1847, 0.3893, 0.4831], ["O", "2i", 0.2399, 0.0318, 0.849], ["O", "2i", 0.3524, 0.9589, 0.2282], ["O", "2i", 0.3731, 0.7085, 0.0641], ["O", "2i", 0.3903, 0.2202, 0.6521]], "relaxed_in": "r²SCAN", "starting_structure": "a calculated one from the Materials Project"}, "ground_state": {"method": "r²SCAN", "program": "dft", "energy_above_hull_meV_per_atom": 0, "magnetic_order": "none"}, "notes_on_the_results": {"notes": ["Without the coupling, neither edge is a threefold level that lies clear of the other bands, so no split-off energy is given."]}, "run_times": {"this_property": ["r²SCAN+SOC single point with band energies (22 atoms, 32 k-points, with a search for the band edges over many further k-points): 19 s on 16 vCPUs (AMD EPYC)."]}}